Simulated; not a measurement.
{"formula": "Sr3Ru2Ge7", "space_group": "Cmmm", "property": "Bader charges", "method": {"name": "r²SCAN, with Bader's analysis of the density", "program": "our DFT code", "known_error": "In our tests on over 100 crystals, our DFT code's and VASP's mean charges of an element differed by 0.01 e in the median, and by about 0.3 e at most, in perchlorates, where our DFT code's match a calculation with all the electrons."}, "notes": ["Sites are numbered by element in the order of the structure's list, and are given only where an element's atoms differ by 0.05 e or more.", "A Bader charge is not an oxidation state: in a salt it's usually smaller, and in an alloy it also counts how the atoms share the space.", "Our own script averages the atoms' charges, and gives any maximum of the density on a bond between two like atoms of a non-metal or metalloid to those atoms.", "Electrons between the atoms, as in an electride, count as an atom's unless the density has a maximum there."], "values": {"mean_charges_e": {"Sr": 1.35, "Ru": -0.75, "Ge": -0.36}, "charges_of_unlike_sites_e": {"Sr1": 1.28, "Sr2": 1.38, "Ge1": -0.47, "Ge2": -0.69, "Ge3": -0.13, "Ge4": -0.22}, "mean_basin_volumes_Å3": {"Sr": 18.0, "Ru": 21.4, "Ge": 23.1}}, "structure": {"cell": {"a": 4.343, "b": 26.228, "c": 4.544}, "sites": [["Sr", "2a", 0, 0, 0], ["Sr", "4j", 0, 0.3167, 0.5], ["Ru", "4i", 0, 0.1268, 0], ["Ge", "2c", 0.5, 0, 0.5], ["Ge", "4i", 0, 0.2201, 0], ["Ge", "4i", 0, 0.4142, 0], ["Ge", "4j", 0, 0.0871, 0.5]], "relaxed_in": "r²SCAN", "starting_structure": "a calculated one from the Alexandria database"}, "ground_state": {"method": "r²SCAN", "program": "our DFT code", "energy_above_hull_meV_per_atom": 139, "magnetic_order": "none"}, "run_times": {"this_property": ["Our DFT code, r²SCAN single point with Bader charges (12 atoms, 432 k-points): 25 s on 16 vCPUs (Intel Xeon)."]}}